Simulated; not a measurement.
{"formula": "NiPdPt2", "space_group": "P4/mmm", "property": "electric field gradients and quadrupole couplings", "method": {"name": "r²SCAN", "program": "our DFT code", "known_error": "These runs use our DFT code's usual PAW data, as the ground state did."}, "notes": ["The gradients are for atoms at rest. Vzz is the tensor's principal value of largest size. A coupling is the size of eQVzz/h, for the isotope's tabulated quadrupole moment Q (Stone, IAEA, INDC(NDS)-0833, 2021).", "Spin–orbit coupling is left out, which can move the gradients at and beside Pt. In our tests it moved some heavy elements' by next to nothing, and Bi's in Bi₂Se₃ by over half.", "We haven't compared a gradient at Pt with measurement, so the known error doesn't cover it.", "The gradients are those of the magnetic state, whose order, uneven filling of the orbitals or slight distortion can give a site a gradient or an asymmetry that the structure's symmetry forbids. Where it makes a site's atoms differ, the largest is given. An NQR line leaves out the hyperfine field of that order, which would split it.", "The remaining notes are on the crystal's structure and ground state.", "r²SCAN can give a metal moments that are too large, or that the real one lacks, and can choose the wrong order."], "caution": "Some of these results are doubtful; see the notes after them.", "values": {"sites": {"Ni": {"Vzz_1e21_V_per_m2": 1.91, "asymmetry": 0.0, "isotope": "61Ni", "quadrupole_coupling_size_MHz": 7.49, "highest_NQR_line_MHz": 3.74}, "Pd": {"Vzz_1e21_V_per_m2": -0.09, "asymmetry": 0.0, "isotope": "105Pd", "quadrupole_coupling_size_MHz": 1.41, "highest_NQR_line_MHz": 0.423}, "Pt": {"Vzz_1e21_V_per_m2": 1.81, "asymmetry": 0.0, "Vzz_axis": "along c"}}}, "structure": {"cell": {"a": 2.739, "c": 7.534}, "sites": [["Ni", "1a", 0, 0, 0], ["Pd", "1b", 0, 0, 0.5], ["Pt", "2h", 0.5, 0.5, 0.2294]], "relaxed_in": "r²SCAN", "starting_structure": "a calculated one from the Alexandria database"}, "ground_state": {"method": "r²SCAN", "program": "our DFT code", "energy_above_hull_meV_per_atom": 0, "magnetic_order": "ferromagnetic"}, "notes_on_the_results": {"notes": ["By Löwdin's projections in our DFT code, Pt's d orbitals hold 9.01 electrons, and dxy + dx²−y² − (dxz + dyz)/2 − dz² is −0.08, with z along the axis of Vzz. These counts move charge from anions to cations, so they compare only between sites with like neighbours, and to about 0.03 electron. A positive imbalance makes Vzz more positive, but uneven p orbitals, which aren't counted, often outweigh it.", "The gradient at Pd and Pt is what is left of large parts that cancel. In our repeats of gradients over 0.3 × 10²¹ V/m² that passed our other checks, our DFT code's and VASP's sizes differed by over a quarter at 3 of 36 sites of Pd.", "The gradient at Ni is less sure than the known error says. In our repeats of gradients over 0.3 × 10²¹ V/m² that passed our other checks, our DFT code's and VASP's sizes differed by over a quarter at 17 of 48 sites of Ni, against 4% of the sites of most other elements.", "At Ni and Pd, a coarser mesh of k-points may change the gradient by up to a quarter, or by 0.04 × 10²¹ V/m² where it is small."]}, "run_times": {"this_property": ["Our DFT code, r²SCAN single point with electric field gradients (4 atoms, 17,640 k-points, spin-polarised): 44 s on 16 vCPUs (Intel Xeon).", "Our DFT code, r²SCAN single point with electric field gradients on a coarser k-mesh as a check (4 atoms, 6,776 k-points, spin-polarised): 2.8 min on 4 vCPUs (Intel Xeon).", "Our DFT code, r²SCAN single point (4 atoms, 4,624 k-points, spin-polarised): 87 s on 4 vCPUs (AMD EPYC).", "Together these used 29 vCPU-minutes."]}}